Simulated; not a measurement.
{"formula": "Ir7Sn4B3", "space_group": "P6_3/m", "property": "Mössbauer parameters", "of": {"nucleus": "119Sn"}, "method": {"name": "r²SCAN", "program": "dft", "known_error": "In our tests its isomer shifts missed 27 measured ones by 0.12 mm/s on average, and its splittings were typically a quarter off, and too large for tin(II)."}, "notes": ["The parameters are for atoms at rest. Velocities are for the γ ray of 23.87 keV. The splitting has the sign of eQVzz, for the excited level's tabulated quadrupole moment Q of −132 mb (Stone, IAEA, INDC(NDS)-0833, 2021). A site's number counts its element's sites in the structure's order.", "The isomer shift is against CaSnO₃ or SnO₂, from the density at the nucleus by a straight line that is fitted to the measured shifts of 27 sites. How well it ranks similar crystals hasn't been tested.", "Spin–orbit coupling is left out, which can move the gradients at and beside Ir and Sn. In our tests it moved some heavy elements' by next to nothing, and Bi's in Bi₂Se₃ by over half."], "structure": {"cell": {"a": 9.301, "c": 5.653}, "sites": [["Ir", "2b", 0, 0, 0], ["Ir", "12i", 0.1242, 0.3552, 0.0009], ["Sn", "2c", "1/3", "2/3", 0.25], ["Sn", "6h", 0.5017, 0.0916, 0.25], ["B", "6h", 0.0371, 0.8268, 0.25]], "relaxed_in": "r²SCAN", "starting_structure": "a measured one from the Crystallography Open Database"}, "values": {"sites": {"Sn1": {"isomer_shift_mm_per_s": 1.8, "quadrupole_splitting_mm_per_s": -1.04, "Vzz_1e21_V_per_m2": 12.5, "asymmetry": 0, "Vzz_axis": "along c"}, "Sn2": {"isomer_shift_mm_per_s": 1.54, "quadrupole_splitting_mm_per_s": 1.66, "Vzz_1e21_V_per_m2": -18.9, "asymmetry": 0.6, "Vzz_axis": "at right angles to c"}}, "mean_isomer_shift_mm_per_s": 1.61}, "ground_state": {"method": "r²SCAN", "program": "dft", "energy_above_hull_meV_per_atom": 0, "magnetic_order": "none"}, "notes_on_the_results": {"notes": ["By Löwdin's projections, Sn1's valence shell holds 1.47 s and 2.59 p electrons, of which the p orbital along the axis of Vzz holds 0.77 electrons, and the two across it 0.91 each on average; Sn2's valence shell holds 1.37 s and 2.57 p electrons, of which the p orbital along the axis of Vzz holds 0.99 electrons, and the two across it 0.79 each on average. These counts move charge from anions to cations, so they compare only between sites with like neighbours, and to about 0.03 electron. In our tests such counts followed large changes of a gradient, but not always those of about 10%. In a few test crystals an s electron was worth about +3.6 mm/s of shift, and a p electron −0.4."]}, "run_times": {"this_property": ["r²SCAN single point with electric field gradients, 2 runs (28 atoms): 14 s (200 k-points) and 22 s (324 k-points) on 16 vCPUs (AMD EPYC).", "r²SCAN single point (28 atoms, 243 k-points): 21 s on 16 vCPUs (AMD EPYC).", "Together these used 15 vCPU-minutes."]}}